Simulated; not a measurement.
{"material": "amorphous Zr₄₁Hf₃₇Ge₂₂ oxide", "nominal_atomic_percent": {"Ge": 7.33, "Hf": 12.33, "O": 66.67, "Zr": 13.67}, "how_its_cells_were_made": "The learned potential PET-MAD-S 1.6 cooled 6 melts of about 100 atoms (starting temperature 4000 to 4400 K) at 87 to 97 K/ps, with its pressure corrected to DFT's, to 45% of their starting temperature, and then to 300 K in a few ps. VASP, in r²SCAN+rVV10 without spin, then relaxed each glass's atoms and volume at 0 K. Springs kept the hot anions from pairing. So fast a quench leaves more disorder than a real glass has, and the composition may really crystallise or unmix.", "cell": "Number 2 of 6. One cell's values scatter about the glass's.", "atoms_in_the_cell": {"Ge": 8, "Hf": 12, "O": 66, "Zr": 13}, "structure": {"method": "A learned potential's quench, last relaxed in r²SCAN+rVV10 by our DFT code.", "cubic_cell_side_angstrom": 10.719, "positions_angstrom": {"Ge": [[10.45, 8.3, 8.02], [8.42, 0.36, 4.61], [7.3, 1.61, 0.1], [0.5, 5.59, 9.7], [5.97, 4.25, 9.45], [7.72, 3.51, 4.11], [0.89, 2.95, 0.53], [2.19, 1.04, 8.1]], "Hf": [[6.32, 6.23, 3.18], [10.41, 2.77, 8.07], [3.06, 4.53, 3.73], [5.53, 4.72, 6.02], [4.96, 7.44, 7.68], [0.99, 7.34, 1.73], [6.71, 1.86, 7.36], [5.54, 9.92, 2.18], [4.15, 2.34, 1.33], [5.67, 9.87, 5.42], [8.84, 8.29, 2.81], [3.25, 7.94, 4.06]], "O": [[5.1, 0.9, 6.19], [2.02, 5.81, 5.35], [10.24, 6.81, 8.82], [6.84, 10.37, 3.81], [5.07, 8.8, 0.5], [2.14, 1.99, 1.34], [6.0, 1.21, 1.21], [0.37, 4.07, 6.67], [7.31, 8.92, 1.57], [10.06, 1.11, 5.22], [6.6, 2.94, 5.39], [7.94, 6.54, 1.73], [3.65, 3.54, 5.64], [6.35, 0.26, 8.46], [4.65, 3.62, 10.48], [8.22, 0.19, 10.35], [9.41, 9.64, 4.21], [0.17, 1.79, 10.12], [7.46, 7.64, 4.22], [3.46, 4.29, 1.79], [1.44, 10.06, 0.33], [10.31, 6.83, 3.27], [2.62, 8.72, 2.11], [10.55, 6.05, 0.61], [3.72, 8.39, 8.79], [9.44, 3.94, 4.27], [4.18, 2.56, 3.31], [7.58, 0.21, 6.17], [5.13, 8.16, 3.26], [4.06, 5.79, 6.97], [8.63, 2.36, 7.53], [6.57, 6.07, 7.18], [7.31, 5.14, 10.29], [9.88, 9.47, 9.25], [2.17, 2.8, 8.15], [4.21, 8.35, 5.84], [3.8, 0.2, 1.41], [4.7, 5.67, 4.28], [2.55, 0.48, 6.44], [5.61, 3.66, 7.77], [1.95, 5.72, 8.66], [6.5, 8.64, 6.81], [6.89, 8.08, 9.2], [10.27, 8.82, 1.49], [1.25, 3.74, 3.95], [7.17, 4.27, 2.59], [10.08, 4.2, 9.55], [1.69, 1.13, 4.11], [5.06, 5.96, 9.48], [10.69, 0.72, 2.12], [4.19, 10.46, 3.95], [2.32, 7.16, 0.16], [5.22, 6.21, 1.39], [10.51, 3.55, 1.76], [8.98, 8.62, 7.07], [8.41, 2.72, 0.79], [9.71, 6.34, 6.1], [0.45, 0.83, 7.7], [2.33, 6.37, 2.96], [1.73, 4.36, 10.64], [1.66, 9.24, 4.27], [6.77, 2.56, 9.44], [3.17, 0.35, 9.31], [7.2, 5.28, 4.87], [8.34, 1.83, 3.55], [0.98, 8.85, 6.99]], "Zr": [[2.35, 4.61, 7.07], [7.76, 9.67, 8.46], [0.76, 10.4, 5.68], [10.26, 10.62, 0.23], [3.26, 9.3, 10.44], [1.96, 10.63, 2.4], [3.63, 1.52, 4.97], [10.62, 2.27, 3.53], [3.56, 5.54, 0.19], [0.08, 5.43, 4.81], [6.55, 7.3, 0.27], [7.92, 7.08, 6.11], [8.78, 4.64, 0.94]]}}, "density": {"method": "The volume that VASP's r²SCAN+rVV10 gave after the learned potential's quench.", "known_error": "It was 4% from the measured density (root mean square) in 45 oxide glasses and dense films.", "g_per_cm3": 6.69}, "thermal_conductivity": {"method": "Calculated by the harmonic theory of Allen and Feldman, in r²SCAN+rVV10 without spin, by our plane-wave PAW DFT code. That relaxed the cell's atoms again at its volume, to 0.003 eV/Å, and found its force constants by perturbation theory, at 500 eV and Γ. They were interpolated to 4×4×4 wavevectors, with the long-ranged forces of the Born charges. A mode's diffusivity sums its couplings to the others by the heat flux, and we gave that sum's delta function a Gaussian's standard deviation of 1.1 meV, which is four spacings of the lower half of the modes. The modes have Bose–Einstein statistics, and the structure is frozen at every temperature. Anharmonicity, the long free paths of sound waves, any electrons' heat and a film's interfaces are left out.", "known_error": "It usually reads low, and it failed its check on films. For about 55 bulk oxide glasses at room temperature, it gave a median 0.8 of the measured value, and 0.65 to 1.1 for eight in ten. About a quarter of those were measured as diffusivities, which we multiplied by our own heat capacities. For 19 oxide and nitride films the median was 0.8 too, but that range was 0.5 to 1.6, and it predicted the changes between one laboratory's films no better than assuming none. In–Zn and In–Ga–Zn oxides read 0.45 to 0.75, and no oxide of Hf or Zr could be checked. Other temperatures are nearly unchecked, and the cold values can be much lower still, as Si₃N₄'s was at 100 K.", "at_300_k_w_per_m_k": 0.847, "along_x_y_and_z_at_300_k_w_per_m_k": [0.841, 0.903, 0.797], "by_temperature_w_per_m_k": {"100 K": 0.402, "150 K": 0.569, "200 K": 0.693, "250 K": 0.782, "300 K": 0.847, "400 K": 0.928, "500 K": 0.974, "600 K": 1.0}}, "dielectric_response": {"method": "Perturbation theory in r²SCAN+rVV10 by our DFT code, on a shifted 2×2×2 mesh, with the ions' part from the harmonic modes at Γ. One soft mode can dominate that part in a cell.", "known_error": "These weren't themselves checked against measurements. In 356 oxide cells both constants were a median 2% above those of a method in VASP, whose static constant erred by about 25% against measured oxides. That one was 1.6 to 1.8 times too high for five of nine films with much La or Zr, and only 0.4 to 0.6 of the four highest measured constants, those of Nb₂O₅, SrTa₂O₆, LaLuO₃ and a bismuth borate.", "electronic_dielectric_constant": 4.21, "static_dielectric_constant": 18.1, "mean_born_charges_e": {"Ge": 3.78, "Hf": 4.95, "O": -2.37, "Zr": 5.13}}, "run_times": ["r²SCAN+rVV10 relaxation, perturbation theory with a field and Allen–Feldman sums in our DFT code (99 atoms): 628 s on 16 vCPUs (AMD EPYC)."]}